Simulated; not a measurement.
{"series": "Responses to fields and strains: AlN with n Zn on cation sites and n Ti on cation sites, in a cell of 48 formula units, as a film at +2% strain", "what_changes": "the number n", "about": "These values are gathered from the members' own records, and the series may have further members that aren't given here. A pair of members is compared in the methods that have both. The methods disagree on it if two put it in opposite orders, each by more than any stated margin, and it's otherwise too close to tell if one is within that margin. Signs are counted likewise. A percentage is null where the mean size is within the margin. Agreement between methods doesn't show that they're right.", "quantities": [{"quantity": "the wurtzite phase's static permittivity along c", "methods_and_checks": ["DFT, for one domain at 0 K, from structures that the learned potential PET-MAD proposed. Each functional has its own relaxations. Against measurements, the static permittivity of stress-free cells in r²SCAN+rVV10 had errors of −35 to +15% (9 values) in AlN and its alloys."], "members": [{"member": "n = 0 (Al48N48)", "r²SCAN+rVV10": 9.54, "r²SCAN": 9.54, "PBEsol": 10.27, "LDA": 9.99}, {"member": "n = 4 (Al40Zn4Ti4N48)", "r²SCAN+rVV10": 12.33, "r²SCAN": 12.34, "PBEsol": 13.39, "LDA": 13.08}, {"member": "n = 8 (Al32Zn8Ti8N48)", "r²SCAN+rVV10": 13.41, "r²SCAN": 13.42, "PBEsol": 14.62, "LDA": 14.35}], "agreement": {"margin": 0.05, "all methods": {"on_each_member's_sign": {"agree": 3, "disagree": 0}, "on_each_pair's_order": {"agree": 3, "disagree": 0}}, "r²SCAN against r²SCAN+rVV10": {"on_each_member's_sign": {"agree": 3, "disagree": 0}, "on_each_pair's_order": {"agree": 3, "disagree": 0}, "mean_difference": 0.00667, "mean_absolute_difference_as_percent_of_the_mean_size": 0.1, "mean_absolute_difference_in_changes_between_members_as_percent_of_their_mean_size": 0.3}, "PBEsol against r²SCAN+rVV10": {"on_each_member's_sign": {"agree": 3, "disagree": 0}, "on_each_pair's_order": {"agree": 3, "disagree": 0}, "mean_difference": 1.0, "mean_absolute_difference_as_percent_of_the_mean_size": 8.5, "mean_absolute_difference_in_changes_between_members_as_percent_of_their_mean_size": 12.4}, "LDA against r²SCAN+rVV10": {"on_each_member's_sign": {"agree": 3, "disagree": 0}, "on_each_pair's_order": {"agree": 3, "disagree": 0}, "mean_difference": 0.713, "mean_absolute_difference_as_percent_of_the_mean_size": 6.1, "mean_absolute_difference_in_changes_between_members_as_percent_of_their_mean_size": 12.7}}}, {"quantity": "the wurtzite phase's e33, in C/m²", "methods_and_checks": ["DFT, for one domain at 0 K, from structures that the learned potential PET-MAD proposed. Each functional has its own relaxations. Against measurements, the constants e of stress-free cells in r²SCAN+rVV10 had errors of −13 to +24% (14 values) in AlN and its alloys."], "members": [{"member": "n = 0 (Al48N48)", "r²SCAN+rVV10": 1.9, "r²SCAN": 1.85, "PBEsol": 2.0, "LDA": 2.07}, {"member": "n = 4 (Al40Zn4Ti4N48)", "r²SCAN+rVV10": 2.24, "r²SCAN": 2.17, "PBEsol": 2.39, "LDA": 2.49}, {"member": "n = 8 (Al32Zn8Ti8N48)", "r²SCAN+rVV10": 2.23, "r²SCAN": 2.13, "PBEsol": 2.38, "LDA": 2.54}], "agreement": {"margin": 0.015, "all methods": {"on_each_member's_sign": {"agree": 3, "disagree": 0}, "on_each_pair's_order": {"agree": 2, "disagree": 1}}, "r²SCAN against r²SCAN+rVV10": {"on_each_member's_sign": {"agree": 3, "disagree": 0}, "on_each_pair's_order": {"agree": 2, "disagree": 0, "too_close_to_tell": 1}, "mean_difference": -0.0733, "mean_absolute_difference_as_percent_of_the_mean_size": 3.5, "mean_absolute_difference_in_changes_between_members_as_percent_of_their_mean_size": 14.7}, "PBEsol against r²SCAN+rVV10": {"on_each_member's_sign": {"agree": 3, "disagree": 0}, "on_each_pair's_order": {"agree": 2, "disagree": 0, "too_close_to_tell": 1}, "mean_difference": 0.133, "mean_absolute_difference_as_percent_of_the_mean_size": 6.3, "mean_absolute_difference_in_changes_between_members_as_percent_of_their_mean_size": 14.7}, "LDA against r²SCAN+rVV10": {"on_each_member's_sign": {"agree": 3, "disagree": 0}, "on_each_pair's_order": {"agree": 2, "disagree": 0, "too_close_to_tell": 1}, "mean_difference": 0.243, "mean_absolute_difference_as_percent_of_the_mean_size": 11.5, "mean_absolute_difference_in_changes_between_members_as_percent_of_their_mean_size": 41.2}}}, {"quantity": "the wurtzite phase's d33 with its plane clamped, in pm/V", "methods_and_checks": ["DFT, for one domain at 0 K, from structures that the learned potential PET-MAD proposed. Each functional has its own relaxations. Against measurements, the constants d of stress-free cells in r²SCAN+rVV10 had errors of −22 to +28% (9 values) in AlN and its alloys."], "members": [{"member": "n = 0 (Al48N48)", "r²SCAN+rVV10": 5.85, "r²SCAN": 5.7, "PBEsol": 6.8, "LDA": 6.71}, {"member": "n = 4 (Al40Zn4Ti4N48)", "r²SCAN+rVV10": 8.19, "r²SCAN": 7.88, "PBEsol": 9.7, "LDA": 9.72}, {"member": "n = 8 (Al32Zn8Ti8N48)", "r²SCAN+rVV10": 9.33, "r²SCAN": 8.8, "PBEsol": 11.03, "LDA": 11.45}], "agreement": {"margin": 0.05, "all methods": {"on_each_member's_sign": {"agree": 3, "disagree": 0}, "on_each_pair's_order": {"agree": 3, "disagree": 0}}, "r²SCAN against r²SCAN+rVV10": {"on_each_member's_sign": {"agree": 3, "disagree": 0}, "on_each_pair's_order": {"agree": 3, "disagree": 0}, "mean_difference": -0.33, "mean_absolute_difference_as_percent_of_the_mean_size": 4.2, "mean_absolute_difference_in_changes_between_members_as_percent_of_their_mean_size": 10.9}, "PBEsol against r²SCAN+rVV10": {"on_each_member's_sign": {"agree": 3, "disagree": 0}, "on_each_pair's_order": {"agree": 3, "disagree": 0}, "mean_difference": 1.39, "mean_absolute_difference_as_percent_of_the_mean_size": 17.8, "mean_absolute_difference_in_changes_between_members_as_percent_of_their_mean_size": 21.6}, "LDA against r²SCAN+rVV10": {"on_each_member's_sign": {"agree": 3, "disagree": 0}, "on_each_pair's_order": {"agree": 3, "disagree": 0}, "mean_difference": 1.5, "mean_absolute_difference_as_percent_of_the_mean_size": 19.3, "mean_absolute_difference_in_changes_between_members_as_percent_of_their_mean_size": 36.2}}}, {"quantity": "the wurtzite phase's thickness coupling kt², in %", "methods_and_checks": ["DFT, for one domain at 0 K, from structures that the learned potential PET-MAD proposed. Each functional has its own relaxations. Against measurements, the coupling of stress-free cells in r²SCAN+rVV10 had errors of −4 to +94% (7 values) in AlN and its alloys."], "members": [{"member": "n = 0 (Al48N48)", "r²SCAN+rVV10": 11.6, "r²SCAN": 11.1, "PBEsol": 13.0, "LDA": 13.6}, {"member": "n = 4 (Al40Zn4Ti4N48)", "r²SCAN+rVV10": 14.4, "r²SCAN": 13.5, "PBEsol": 16.4, "LDA": 17.3}, {"member": "n = 8 (Al32Zn8Ti8N48)", "r²SCAN+rVV10": 14.9, "r²SCAN": 13.6, "PBEsol": 16.9, "LDA": 18.6}], "agreement": {"margin": 0.15, "all methods": {"on_each_member's_sign": {"agree": 3, "disagree": 0}, "on_each_pair's_order": {"agree": 2, "disagree": 0, "too_close_to_tell": 1}}, "r²SCAN against r²SCAN+rVV10": {"on_each_member's_sign": {"agree": 3, "disagree": 0}, "on_each_pair's_order": {"agree": 2, "disagree": 0, "too_close_to_tell": 1}, "mean_difference": -0.9, "mean_absolute_difference_as_percent_of_the_mean_size": 6.6, "mean_absolute_difference_in_changes_between_members_as_percent_of_their_mean_size": 24.2}, "PBEsol against r²SCAN+rVV10": {"on_each_member's_sign": {"agree": 3, "disagree": 0}, "on_each_pair's_order": {"agree": 3, "disagree": 0}, "mean_difference": 1.8, "mean_absolute_difference_as_percent_of_the_mean_size": 13.2, "mean_absolute_difference_in_changes_between_members_as_percent_of_their_mean_size": 18.2}, "LDA against r²SCAN+rVV10": {"on_each_member's_sign": {"agree": 3, "disagree": 0}, "on_each_pair's_order": {"agree": 3, "disagree": 0}, "mean_difference": 2.87, "mean_absolute_difference_as_percent_of_the_mean_size": 21.0, "mean_absolute_difference_in_changes_between_members_as_percent_of_their_mean_size": 51.5}}}, {"quantity": "the wurtzite phase's C33, in GPa", "methods_and_checks": ["DFT, for one domain at 0 K, from structures that the learned potential PET-MAD proposed. Each functional has its own relaxations. Against measurements, the stiffness of stress-free cells in r²SCAN+rVV10 had errors of −16 to +14% (19 values) in AlN and its alloys."], "members": [{"member": "n = 0 (Al48N48)", "r²SCAN+rVV10": 324.0, "r²SCAN": 325.0, "PBEsol": 295.0, "LDA": 308.0}, {"member": "n = 4 (Al40Zn4Ti4N48)", "r²SCAN+rVV10": 274.0, "r²SCAN": 275.0, "PBEsol": 247.0, "LDA": 256.0}, {"member": "n = 8 (Al32Zn8Ti8N48)", "r²SCAN+rVV10": 239.0, "r²SCAN": 242.0, "PBEsol": 216.0, "LDA": 222.0}], "agreement": {"margin": 1.5, "all methods": {"on_each_member's_sign": {"agree": 3, "disagree": 0}, "on_each_pair's_order": {"agree": 3, "disagree": 0}}, "r²SCAN against r²SCAN+rVV10": {"on_each_member's_sign": {"agree": 3, "disagree": 0}, "on_each_pair's_order": {"agree": 3, "disagree": 0}, "mean_difference": 1.67, "mean_absolute_difference_as_percent_of_the_mean_size": 0.6, "mean_absolute_difference_in_changes_between_members_as_percent_of_their_mean_size": 2.4}, "PBEsol against r²SCAN+rVV10": {"on_each_member's_sign": {"agree": 3, "disagree": 0}, "on_each_pair's_order": {"agree": 3, "disagree": 0}, "mean_difference": -26.3, "mean_absolute_difference_as_percent_of_the_mean_size": 9.4, "mean_absolute_difference_in_changes_between_members_as_percent_of_their_mean_size": 7.1}, "LDA against r²SCAN+rVV10": {"on_each_member's_sign": {"agree": 3, "disagree": 0}, "on_each_pair's_order": {"agree": 3, "disagree": 0}, "mean_difference": -17.0, "mean_absolute_difference_as_percent_of_the_mean_size": 6.1, "mean_absolute_difference_in_changes_between_members_as_percent_of_their_mean_size": 2.4}}}]}